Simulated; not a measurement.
{"formula": "ZrO2", "space_group": "P4_2/nmc", "property": "a dopant's or impurity's charge states, levels and formation energy", "of": {"defect": "Hf on Zr's site"}, "series": ["Guests on Zr's site in ZrO2 (P4_2/nmc)", "Hf on Zr's site in different crystals"], "results": {"r²SCAN": {"method": {"name": "r²SCAN supercell at one k-point, searched from several starting structures in PBEsol, corrected for its size, and set against HSE06's band edges, with the energies of the states that are stable or nearly so from a larger supercell of 144 atoms", "program": "VASP 6.6.1 for the supercells and the alignment of the band edges, and our DFT code for the host's permittivities, gap in HSE06 and competing phases, with our own scripts for the search, the relaxations and the size correction", "known_error": "As it's run here, against 33 measured levels of 4d and 5d metals on a site (21 in Si or Ge), this method was 0.18 eV off on average, or 14% of the gap (35% at worst), and mostly too high, where guessing mid-gap is 26% off. Any that it didn't find in the gap (5) count as at its edge. That passed our mark. The tests of the method as it's run here weren't blind: the calculation, and our rules for which values count, were refined after results on those cases had been seen, though nothing was fitted to them. Formation energies were checked only for 8 interstitial 3d metals in Si, and were 0.43 eV (16%) from measured ones on average, and mostly too low.", "formation_energies": "They are VASP's, all raised by 0.20 eV, which is our DFT code's difference from it on single points at a charge of 0, each with its own elements. That is because VASP's PAW files here are lighter."}, "values": {"host_band_gap_in_HSE06_eV": 5.71, "stable_charges": [0], "further_charges_may_be_stable": true, "transition_levels": [], "formation_energy_with_fermi_level_at_valence_band_top_eV": {"0": 0.15}, "formation_energy_with_fermi_level_in_mid_gap_eV": 0.15, "growth_for_these_energies": {"favours_the_defect": "most", "chemical_potentials_from_elements_at_0_K_eV": {"Hf": -0.74, "Zr": -0.49}, "in_equilibrium_with": ["solid HfO₂ from the Materials Project"]}}, "bader_charges": {"method": "Bader's partition of r²SCAN's density in our DFT code, on VASP's structures and spins, in units of e. They are usually much smaller than formal charges.", "by_the_cell's_charge": {"+2": {"guest": 2.74, "atom_that_it_replaces": 2.7, "nearest_neighbours": [{"element": "O", "count": 7, "mean_charge": -1.26, "in_the_perfect_crystal": -1.35}]}, "0": {"guest": 2.74, "atom_that_it_replaces": 2.7, "nearest_neighbours": [{"element": "O", "count": 8, "mean_charge": -1.35, "in_the_perfect_crystal": -1.35}]}}}, "second_code": {"method": "Our DFT code repeated the stable states in r²SCAN as single points on VASP's structures and spins, with its own PAW files and its own energies of the elements. It then searched each for a lower electronic state, with the spin free and the atoms held. The structures, the band edges, any change in a larger supercell and any hydrogen-like estimate are taken from the first calculation, so those aren't checked.", "formation_energy_from_the_elements_in_mid_gap": {"dft_eV": -0.1, "difference_as_percent": 67.4}, "search_by_charge": {"+2": "It found no state more than 0.05 eV lower.", "0": "It found no state more than 0.05 eV lower."}}}, "HSE06": {"method": {"name": "HSE06 supercell at one k-point, with the atoms relaxed from where r²SCAN left them after a search in PBEsol, and corrected for its size, with r²SCAN's changes of energy in a larger supercell of 144 atoms", "program": "Our DFT code, after the semilocal runs in VASP 6.6.1, with our own scripts for the search, the relaxations and the size correction", "known_error": "As it's run here, against 33 measured levels of 4d and 5d metals on a site (21 in Si or Ge), this method was 0.12 eV off on average, or 10% of the gap (32% at worst), and mostly too high, where guessing mid-gap is 26% off. Any that it didn't find in the gap (6) count as at its edge. That passed our mark. The tests of the method as it's run here weren't blind: the calculation, and our rules for which values count, were refined after results on those cases had been seen, though nothing was fitted to them."}, "values": {"host_band_gap_eV": 5.71, "stable_charges": [0], "further_charges_may_be_stable": true, "transition_levels": []}}, "DD-RSH-CAM": {"method": {"name": "DD-RSH-CAM supercell at one k-point, with the atoms relaxed from where r²SCAN left them after a search in PBEsol, and corrected for its size, with r²SCAN's changes of energy in a larger supercell of 144 atoms", "program": "Our DFT code, after the semilocal runs in VASP 6.6.1, with our own scripts for the search, the relaxations and the size correction", "known_error": "As it's run here, against 31 measured levels of 4d and 5d metals on a site (21 in Si or Ge), this method was 0.17 eV off on average, or 13% of the gap (32% at worst), and mostly too high, where guessing mid-gap is 25% off. Any that it didn't find in the gap (6) count as at its edge. That passed our mark. It gave no value for 2 more. The tests of the method as it's run here weren't blind: the calculation, and our rules for which values count, were refined after results on those cases had been seen, though nothing was fitted to them."}, "values": {"host_band_gap_eV": 6.64, "stable_charges": [0], "further_charges_may_be_stable": true, "transition_levels": []}}}, "formation_energy_from_the_elements_in_mid_gap": {"about": "The guest comes from its element at 0 K, and any atom that it replaces returns to its own, so no compound limits their chemical potentials. The Fermi level is in the middle of HSE06's gap, and each method has its own lowest charge there. The elements have r²SCAN's structures and magnetic orders in each method, but for weak moments and moves worth under 0.05 eV, and any change that r²SCAN found in a larger supercell is added in each. Unless it's noted otherwise, the r²SCAN and rev-vdW-DF2 values are VASP's, shifted by our DFT code's difference from it on single points in r²SCAN. The HSE06 value comes from the same code and supercells as its levels, with no dispersion forces. The rev-vdW-DF2 value comes from single points in VASP on r²SCAN's structures and spins, at each charge within 0.5 eV of the lowest in r²SCAN. HSE06's and rev-vdW-DF2's formation energies haven't been checked against measurements. HSE06's value rests on elemental Hf and Zr, and a hybrid is poorly suited to a metal with partly filled d bands. The shift of VASP's values is 0.20 eV upwards.", "r²SCAN": {"program": "VASP, shifted towards our DFT code", "charge": 0, "energy_eV": -0.1}, "HSE06": {"program": "our DFT code", "charge": 0, "energy_eV": -0.06, "by_charge_with_fermi_level_at_valence_band_top_eV": {"0": -0.06}}, "rev-vdW-DF2": {"program": "VASP, shifted towards our DFT code", "charge": 0, "energy_eV": -0.06}, "agreement": {"on_the_sign": "too near zero to tell", "spread_eV": 0.04}}, "explaining_quantities": {"about": "These are for the first supercell, and the charges that came out stable, except those whose energy is only an estimate. Each functional relaxes from the last one's structure, and stops once it's predicted to gain under 8 meV more (16 in r²SCAN, after its first step), so distances may be a few hundredths of an Å off its own minimum, or still the last one's. One k-point can split bonds that should be equal, by as much as 6% for a soft centre in a narrow gap, and so a splitting of that size doesn't show a real distortion. A guest's move off its site may be false too. Orbitals are Kohn–Sham ones at the supercell's one k-point, which misses the band edges, and count from that functional's own valence-band top with no correction for the cell's charge, so they aren't transition levels. The nearest atoms needn't all be bonded.", "host_band_edges_on_r²SCAN's_structure_with_the_mean_potentials_aligned": {"r²SCAN": {"valence_band_top_eV": 0.0, "conduction_band_bottom_eV": 4.59}, "HSE06": {"valence_band_top_eV": -0.72, "conduction_band_bottom_eV": 4.99}}, "host_static_permittivity_in_r²SCAN_principal_values": [18.0, 76.2, 76.2], "r²SCAN": {"moments_and_shares": "within VASP's atomic spheres", "nearest_atoms_of_the_replaced_atom_Å": {"O": [2.08, 2.08, 2.08, 2.08, 2.39, 2.39, 2.39, 2.39]}, "by_charge": {"+2": {"is_settled": false, "nearest_atoms_Å": {"O": [2.0, 2.08, 2.08, 2.1, 2.13, 2.23, 2.26, 2.65]}, "guest_off_its_site_Å": 0.29, "largest_move_of_a_host_atom_Å": 1.21, "the_cell's_moment_μB": 0, "highest_filled_orbital": {"eV": 0.08, "percent_on_the_guest": 0}, "lowest_empty_orbital": {"eV": 4.08, "percent_on_the_guest": 2}}, "0": {"no_atom_moved_in_this_functional": true, "nearest_atoms_Å": {"O": [2.06, 2.06, 2.06, 2.06, 2.37, 2.38, 2.38, 2.38]}, "guest_off_its_site_Å": 0.0, "largest_move_of_a_host_atom_Å": 0.02, "the_cell's_moment_μB": 0, "highest_filled_orbital": {"eV": -0.06, "percent_on_the_guest": 0}, "lowest_empty_orbital": {"eV": 4.74, "percent_on_the_guest": 2}}}}, "HSE06": {"moments_and_shares": "Hirshfeld's and Voronoi's, in our DFT code", "nearest_atoms_of_the_replaced_atom_Å": {"O": [2.07, 2.07, 2.07, 2.07, 2.4, 2.4, 2.4, 2.4]}, "by_charge": {"+2": {"is_settled": false, "nearest_atoms_Å": {"O": [2.01, 2.09, 2.09, 2.11, 2.13, 2.24, 2.27, 2.65]}, "guest_off_its_site_Å": 0.29, "largest_move_of_a_host_atom_Å": 1.23, "the_cell's_moment_μB": 0, "highest_filled_orbital": {"eV": 0.07, "percent_on_the_guest": 0}, "lowest_empty_orbital": {"eV": 5.8, "percent_on_the_guest": 1}}, "0": {"nearest_atoms_Å": {"O": [2.07, 2.07, 2.07, 2.07, 2.39, 2.4, 2.4, 2.4]}, "guest_off_its_site_Å": 0.0, "largest_move_of_a_host_atom_Å": 0.01, "the_cell's_moment_μB": 0, "highest_filled_orbital": {"eV": -0.06, "percent_on_the_guest": 0}, "lowest_empty_orbital": {"eV": 5.88, "percent_on_the_guest": 1}}}}, "DD-RSH-CAM": {"moments_and_shares": "Hirshfeld's and Voronoi's, in our DFT code", "nearest_atoms_of_the_replaced_atom_Å": {"O": [2.06, 2.06, 2.06, 2.06, 2.41, 2.41, 2.41, 2.41]}, "by_charge": {"+2": {"is_settled": false, "nearest_atoms_Å": {"O": [2.0, 2.09, 2.09, 2.11, 2.13, 2.25, 2.28, 2.64]}, "guest_off_its_site_Å": 0.29, "largest_move_of_a_host_atom_Å": 1.23, "the_cell's_moment_μB": 0, "highest_filled_orbital": {"eV": 0.06, "percent_on_the_guest": 0}, "lowest_empty_orbital": {"eV": 6.81, "percent_on_the_guest": 1}}, "0": {"nearest_atoms_Å": {"O": [2.07, 2.07, 2.07, 2.07, 2.4, 2.41, 2.41, 2.41]}, "guest_off_its_site_Å": 0.0, "largest_move_of_a_host_atom_Å": 0.01, "the_cell's_moment_μB": 0, "highest_filled_orbital": {"eV": -0.07, "percent_on_the_guest": 0}, "lowest_empty_orbital": {"eV": 6.82, "percent_on_the_guest": 2}}}}}, "structure": {"host": {"relaxed_in": "r²SCAN", "relaxed_by": "our DFT code", "origin_choice": 2, "cell": {"a": 3.601, "c": 5.227}, "sites": [["Zr", "2a", 0.75, 0.25, 0.75], ["O", "4d", 0.25, 0.25, 0.0532]], "starting_structure": "a calculated one from the Materials Project"}, "defect_in_r²SCAN": {"supercell_vectors_Å": [[3.601, 7.202, -5.227], [3.601, 7.202, 5.227], [7.202, -3.601, -5.227]], "the_16_nearest_atoms_from_the_guest_by_charge_Å": {"+2, not settled": [["O", 1.63, 0.02, -1.15], ["O", -2.08, 0.02, 0.13], ["O", -0.22, -1.79, 1.04], ["O", -0.28, 1.8, 1.05], ["O", 1.53, 0.01, 1.48], ["O", -0.36, -1.52, -1.59], ["O", -0.38, 1.57, -1.57], ["O", -2.1, 0.02, 1.62], ["Zr", 3.42, 0.04, -0.07], ["Zr", 1.52, 1.79, 2.56], ["Zr", 1.49, -1.82, 2.58], ["Zr", 1.52, -1.73, -2.64], ["Zr", 1.47, 1.77, -2.65], ["Zr", -0.28, -3.57, -0.02], ["Zr", -0.37, 3.59, -0.01], ["Zr", -2.04, 1.93, 2.64]], "0": [["O", 0.0, -1.79, 1.02], ["O", 0.01, 1.79, 1.02], ["O", 1.79, 0.0, -1.02], ["O", -1.79, 0.0, -1.03], ["O", -1.78, 0.0, 1.57], ["O", 0.0, 1.79, -1.57], ["O", 0.0, -1.79, -1.58], ["O", 1.79, 0.0, 1.57], ["Zr", 3.59, 0.0, 0.0], ["Zr", -3.6, 0.0, 0.0], ["Zr", 0.0, -3.6, 0.0], ["Zr", 0.01, 3.6, 0.01], ["Zr", -1.8, -1.79, -2.61], ["Zr", -1.79, -1.8, 2.61], ["Zr", -1.8, 1.8, 2.61], ["Zr", -1.79, 1.8, -2.61]]}}}, "notes": {"on all the methods": ["Charges from +2 to −2 were calculated, in a supercell of 60 atoms whose images lie 9.6 Å apart. There, at one mean-value k-point, away from Γ, VASP relaxed 36 defect structures with PBEsol, and then, with r²SCAN, the best at each charge that the defect held. A relaxation stops, often at its first step in the second functional, once it is predicted to gain under 4 meV more in the first or 8 meV in the second (16 after its first step), and that gain is counted. One that runs out of steps may have up to 50 meV left. The size correction (after Kumagai and Oba) uses a static permittivity of 18 to 76 by axis. Of the structures in PBEsol, 16 began from random distortions, at charges of +2 and 0, and ten of these came to no usable end. Where PBEsol left other forms near the best there, the lowest few were relaxed in r²SCAN too. That stage found no clearly lower state that is counted.", "An electron that might trap itself beside it wasn't sought.", "This Hf has no valence electron left to give once the defect's charge is 0, so at +2 the further holes are on the host's atoms.", "Only the nearest neighbours are listed, so longer bonds may be left out.", "Every value leaves out spin–orbit coupling, which in r²SCAN hardly changes the host's gap. It is strong in the 5d shell of Hf, so any level or spin that involves that shell is less sure.", "The host was relaxed with its symmetry kept. On a coarser k-mesh that both codes took, VASP's gap with the supercell's PAW files differs from our DFT code's in HSE06 by +0.002 eV (+0.0%), and in DD-RSH-CAM by +0.007 eV (+0.1%).", "DD-RSH-CAM's share of exact exchange comes from the electronic permittivity in r²SCAN, and wasn't made self-consistent. Fitted to the screening in the random-phase approximation on r²SCAN's bands, its inverse range is 1.49 Å⁻¹.", "The search can still miss a lower structure. In 91 settled defects of a random sample, twelve further random starting structures at each charge that they held lowered the least energy at some Fermi level by over 0.1 eV in 11, in r²SCAN's first supercell. The median of those falls was 0.4 eV (17% of the gap), and the largest 1.9 eV. Counting unstable charges too, 27 of 424 states fell by over 0.1 eV. This record's values include no such further random structures.", "To scale any error here, 0.1 eV is 1.8% of this crystal's gap in HSE06. The tests and other runs of ours that the methods' notes cite mostly used earlier builds of the programs."], "on r²SCAN": ["Aligned by the mean electrostatic potential, HSE06's valence-band top lies 0.72 eV below r²SCAN's, and its conduction-band bottom 0.40 eV above r²SCAN's, whose gap is 4.59 eV with the supercell's settings. Unless it is said below, a deep level stays put while those edges move, so its depth changes by that edge's shift.", "With r²SCAN, VASP also relaxed the states that are stable or nearly so in a larger supercell, of 144 atoms whose images lie 12.7 Å apart, and corrected them likewise. That changed their energies by +0.06 eV at +2, −0.09 eV at +1 and 0.00 eV at 0. The results include those changes, while the structures and the relaxation that follows a capture are the first cell's. Any other charge takes the change of the nearest one that was repeated. Counting from the valence-band top, the first cell alone gave (+2/0) at 1.28 eV. Not all of that is settled.", "At a charge of 0, it has 8 O at 2.06 to 2.38 Å, where Zr had 8 O at 2.07 to 2.40 Å. At a charge of +2, it has 7 O at 2.00 to 2.26 Å, where Zr had 8 O at 2.07 to 2.40 Å (of which 1 O is now 2.65 Å away), and lies 0.3 Å off the site, and one O atom has moved 1.2 Å off its site, and two O have formed a bond of 1.49 Å.", "The following capture's numbers are only for information, and aren't settled, since the energy of one of its two charges isn't. At a charge of +2 the defect can capture an electron from the conduction-band bottom, which frees 3.99 eV. The atoms then move, by 4.5 amu^½ Å in mass-weighted distance, and give 3.36 eV to phonons, so the emission peaks at 0.63 eV. Of that relaxation, 0.31 eV is the correction for the cell's size, mostly for the ions' polarisation beyond it. The motion and its forces are only those within the cell. By the forces that set off that motion, the phonons' mean energy is 65 meV, and so the Huang–Rhys factor is 52. That makes the band 1.10 eV wide at half its height in the cold, and 1.19 eV at 300 K. The two states' parabolas cross 0.03 eV up, which is the classical barrier to capture without light. Any error in HSE06's gap passes into these energies. This capture is at the level (+2/+1), 1.72 eV above the valence-band top and 3.99 eV below the conduction-band bottom. That isn't among the levels above, since the state at a charge of +1 misses being stable by 0.46 eV where it comes nearest. In that state, with one unpaired electron and 82% of the atoms' spin on two O, it has 8 O at 2.02 to 2.59 Å, where Zr had 8 O at 2.07 to 2.40 Å.", "Where Hf has a partly filled d or f shell, its levels are less sure, since r²SCAN misplaces such a shell.", "At a charge of +2, some of the holes are in a bond between the host's own O atoms. In r²SCAN the lowest such bond that we found in the perfect crystal, calculated likewise, has its own level (+2/0) 1.22 eV above the valence-band top. The defect's state in r²SCAN lies only 0.07 eV lower than it would with such holes in such bonds far away, so they are taken as the host's, and that method counts no charge from +2 up. Whether a charge more positive than 0 is stable isn't known, since that turns on an energy that this method can't give.", "These numbers aren't settled, and are only for information. With the Fermi level at the valence-band top, the formation energy came out at −2.35 eV at a charge of +2 and −0.64 eV at +1. Counted from the valence-band top, the runs put the level (+2/0) at 1.25 eV.", "O₂ is taken as no richer than at 1000 K and 1 bar, and all else is at 0 K.", "HSE06 often makes so wide a gap too narrow, by a few tenths of an eV or, in the widest, by over 2 eV, so levels may lie further from one edge or both than is given, and one just inside the true gap may be missed. The edges' error also passes into the formation energies of charged states, and of those with a shallow or localised carrier.", "The chemical potentials rest on energies at 0 K in r²SCAN, by our DFT code, of the elements, the host and any competing phases, each relaxed within its symmetry and searched for lower magnetic states in small cells. Those phases were picked from lists of known and predicted crystals by earlier calculations and learned potentials' estimates, so one may have been missed. Unmeasured cells that seem to be only the host with a little of the guest weren't counted.", "The formation energy depends only on the difference between the two chemical potentials, and other pairs may give the same."], "on HSE06": ["Our DFT code then relaxed the perfect cell and four of the defect's structures in HSE06, on the same lattice. The perfect cell's atoms moved by up to 0.02 Å, which gained 0.02 eV, and the defect's structures were given the same moves beforehand. The valence-band top and the gap of 5.71 eV are HSE06's by our DFT code for the crystal's own cell, whose atoms were relaxed likewise, but on a k-mesh and with its symmetry kept. That hardly changed the gap.", "At a charge of +2, some of the holes are in a bond between the host's own O atoms. In HSE06 the lowest such bond that we found in the perfect crystal, calculated likewise, has its own level (+2/0) 1.36 eV above the valence-band top. The defect's state in HSE06 lies about as low as it would with such holes in such bonds far away, so they are taken as the host's, and that method counts no charge from +2 up. Whether a charge more positive than 0 is stable isn't known.", "At each structure's end our DFT code searched for a lower electronic state, with the net spin free. The atoms were held in that search, so it can miss a state that is lower only once they have moved. For the states that count it found none more than 0.03 eV lower.", "With r²SCAN, VASP also relaxed the states that are stable or nearly so in a larger supercell, of 144 atoms whose images lie 12.7 Å apart, and corrected them likewise. That changed their energies by +0.06 eV at +2, −0.09 eV at +1 and 0.00 eV at 0. HSE06 wasn't run in that cell, and its energies at those charges are given the same changes. Any other charge takes the change of the nearest one that was repeated.", "As the Fermi level rises through the gap, the defect's charge seems to go from +2 to 0. (+2/0) isn't settled, and came out 1.37 eV above the valence-band top and 4.34 eV below the conduction-band bottom. It takes more than one electron at once (negative U), and there the charge +1 lies 0.68 eV higher. No negative state was found to be stable in the gap.", "Counting from the valence-band top, the study from r²SCAN's energies, in the same gap, has (+2/0) at 1.25 eV. Not all of that study's levels are settled.", "At a charge of 0, it has 8 O at 2.07 to 2.40 Å, where Zr had 8 O at 2.07 to 2.41 Å. At a charge of +2, it has 7 O at 2.01 to 2.27 Å, where Zr had 8 O at 2.07 to 2.41 Å (of which 1 O is now 2.65 Å away), and lies 0.3 Å off the site, and one O atom has moved 1.2 Å off its site, and two O have formed a bond of 1.43 Å.", "The defect's own relaxation in HSE06 gained 0.06 eV at +2, 0.05 eV at +1 and 0.01 eV at 0.", "Where Hf has a partly filled d or f shell, its levels are less sure, since its starting structures and spins come from semilocal functionals, and a hybrid too can misplace such a shell.", "HSE06 often makes so wide a gap too narrow, by a few tenths of an eV or, in the widest, by over 2 eV, so levels may lie further from one edge or both than is given, and one just inside the true gap may be missed."], "on DD-RSH-CAM": ["Our DFT code then relaxed the perfect cell and four of the defect's structures in DD-RSH-CAM, on the same lattice. The perfect cell's atoms moved by up to 0.03 Å, which gained 0.08 eV, and the defect's structures were given the same moves beforehand. The valence-band top and the gap of 6.64 eV are DD-RSH-CAM's by our DFT code for the crystal's own cell, whose atoms were relaxed likewise, but on a k-mesh and with its symmetry kept. That widened the gap by 0.03 eV. DD-RSH-CAM's share of exact exchange falls from 100% at short range to 20% at long range, which is the inverse of the crystal's electronic permittivity, and is half way between at 0.3 Å. Where a band edge is made of d levels whose shell isn't full, DD-RSH-CAM's gap can be far too wide: by 1 to 3 eV in the monoxides from MnO to NiO (Liu et al., 2020, J. Phys.: Condens. Matter 32, 015502). In our tests it is 0.7 eV too wide in TiO₂, whose shell is empty, and in LiCoO₂, whose cobalt has no moment, it is 6.5 eV where HSE06 gives 4.2.", "At a charge of +2, some of the holes are in a bond between the host's own O atoms. In DD-RSH-CAM the lowest such bond that we found in the perfect crystal, calculated likewise, has its own level (+2/0) 1.98 eV above the valence-band top. The defect's state in DD-RSH-CAM lies about as low as it would with such holes in such bonds far away, so they are taken as the host's, and that method counts no charge from +2 up. Whether a charge more positive than 0 is stable isn't known.", "At each structure's end our DFT code searched for a lower electronic state, with the net spin free. The atoms were held in that search, so it can miss a state that is lower only once they have moved. For the states that count it found none more than 0.03 eV lower.", "With r²SCAN, VASP also relaxed the states that are stable or nearly so in a larger supercell, of 144 atoms whose images lie 12.7 Å apart, and corrected them likewise. That changed their energies by +0.06 eV at +2, −0.09 eV at +1 and 0.00 eV at 0. DD-RSH-CAM wasn't run in that cell, and its energies at those charges are given the same changes. Any other charge takes the change of the nearest one that was repeated.", "As the Fermi level rises through the gap, the defect's charge seems to go from +2 to 0. (+2/0) isn't settled, and came out 1.99 eV above the valence-band top and 4.65 eV below the conduction-band bottom. It takes more than one electron at once (negative U), and there the charge +1 lies 0.61 eV higher. No negative state was found to be stable in the gap.", "Counting from the valence-band top, the study from r²SCAN's energies, in HSE06's gap of 5.7 eV, has (+2/0) at 1.25 eV. That puts (+2/0) 4.46 eV below HSE06's conduction-band bottom. Not all of that study's levels are settled.", "At a charge of 0, it has 8 O at 2.07 to 2.41 Å, where Zr had 8 O at 2.06 to 2.42 Å. At a charge of +2, it has 7 O at 2.00 to 2.28 Å, where Zr had 8 O at 2.06 to 2.42 Å (of which 1 O is now 2.64 Å away), and lies 0.3 Å off the site, and one O atom has moved 1.2 Å off its site, and two O have formed a bond of 1.42 Å.", "The defect's own relaxation in DD-RSH-CAM gained 0.10 eV at +2, 0.08 eV at +1 and 0.01 eV at 0.", "Where Hf has a partly filled d or f shell, its levels are less sure, since its starting structures and spins come from semilocal functionals, and a hybrid too can misplace such a shell."]}, "run_times": ["HSE06 single point, with a search for lower states, in our DFT code (60 atoms): 186 s on 8 vCPUs (AMD EPYC).", "HSE06 relaxation, with a search for lower states, in our DFT code, 5 runs (60 atoms): 112 to 418 s each on 8 vCPUs (AMD EPYC).", "HSE06 band edges of the host in our DFT code (6 atoms): 7 s on 16 vCPUs (AMD EPYC).", "HSE06 relaxation of the host's own cell in our DFT code (6 atoms): 18 s on 8 vCPUs (AMD EPYC).", "HSE06 band edges of the host in our DFT code (6 atoms): 16 s on 8 vCPUs (AMD EPYC).", "DD-RSH-CAM single point, with a search for lower states, in our DFT code (60 atoms): 276 s on 8 vCPUs (AMD EPYC).", "DD-RSH-CAM relaxation, with a search for lower states, in our DFT code, 5 runs (60 atoms): 160 to 1,065 s each on 8 vCPUs (AMD EPYC, Intel Xeon).", "DD-RSH-CAM band edges of the host in our DFT code (6 atoms): 8 s on 16 vCPUs (AMD EPYC).", "DD-RSH-CAM relaxation of the host's own cell in our DFT code (6 atoms): 31 s on 8 vCPUs (Intel Xeon).", "DD-RSH-CAM band edges of the host in our DFT code (6 atoms): 13 s on 8 vCPUs (AMD EPYC).", "HSE06 single point of a reference in our DFT code, 2 runs (2 atoms): 41 to 61 s each on 8 vCPUs (AMD EPYC).", "r²SCAN single point, with a search for lower states, in our DFT code, 3 runs (60 atoms): 27 to 42 s each on 8 vCPUs (AMD EPYC, Intel Xeon).", "r²SCAN single point of a reference in our DFT code, 2 runs (2 atoms): 7 to 8 s each on 8 vCPUs (AMD EPYC)."]}